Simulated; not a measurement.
{"formula": "Mn3Se2S2", "space_group": "P-1", "property": "Bader charges", "method": {"name": "r²SCAN, with Bader's analysis of the density", "program": "our DFT code", "known_error": "In our tests on over 100 crystals, our DFT code's and VASP's mean charges of an element differed by 0.01 e in the median, and by about 0.3 e at most, in perchlorates, where our DFT code's match a calculation with all the electrons."}, "notes": ["A Bader charge is not an oxidation state: in a salt it's usually smaller, and in an alloy it also counts how the atoms share the space.", "Our own script averages the atoms' charges, and gives any maximum of the density on a bond between two like atoms of a non-metal or metalloid to those atoms.", "Electrons between the atoms, as in an electride, count as an atom's unless the density has a maximum there.", "The remaining notes are on the crystal's structure and ground state.", "Without a U, r²SCAN can turn an insulating sulfide or selenide with moments into a metal, as r²SCAN did GaV₄S₈ in our tests, though most such metals had no gap in HSE06 either.", "r²SCAN can give a metal moments that are too large, or that the real one lacks, and can choose the wrong order.", "r²SCAN's large moments on Mn made several metals' volumes over 5% too large in our tests."], "caution": "The crystal's structure or ground state is in some doubt; see the notes after the results.", "structure": {"cell": {"a": 3.787, "b": 6.251, "c": 6.726, "alpha": 63.13, "beta": 76.13, "gamma": 84.76}, "sites": [["Mn", "1a", 0, 0, 0], ["Mn", "2i", 0.3001, 0.3073, 0.4595], ["Se", "2i", 0.3843, 0.037, 0.2654], ["S", "2i", 0.1189, 0.4407, 0.7459]], "relaxed_in": "r²SCAN", "starting_structure": "a calculated one from the Alexandria database"}, "values": {"mean_charges_e": {"Mn": 1.24, "Se": -0.86, "S": -1.0}, "mean_basin_volumes_Å3": {"Mn": 11.2, "Se": 27.0, "S": 25.1}}, "ground_state": {"method": "r²SCAN", "program": "our DFT code", "energy_above_hull_meV_per_atom": 51, "magnetic_order": "antiferromagnetic"}, "notes_on_the_results": {"notes": ["The remaining notes are on the crystal's structure and ground state.", "The crystal's relaxation began in space group C2/m with 7 atoms in the primitive cell, and didn't keep that symmetry.", "Against the structure on which the magnetic orders were first compared, the lowest one's relaxation strains the crystal by up to 7.9% and shifts atoms by up to 0.13 Å."]}, "run_times": {"this_property": ["Our DFT code, r²SCAN single point with Bader charges (14 atoms, 384 k-points, spin-polarised): 74 s on 16 vCPUs (AMD EPYC)."]}}